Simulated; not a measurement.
{"formula": "TiPd8Zn2", "space_group": "C2/m", "property": "plasma frequency and Fermi velocity", "method": {"name": "r²SCAN", "program": "The DFT code and BoltzTraP2 26.3.1", "known_error": "In our tests on 28 metals, its plasma frequencies missed the measured ones by 13% in the median and were mostly too high, most of all in the magnets Fe and FeSn, at 1.7 and 2.6 times the measured."}, "notes": ["BoltzTraP2 interpolated the bands from 2831 irreducible k-points. The sums over the Fermi surface are at 300 K, without spin–orbit coupling. The plasma frequency is Drude's, unscreened. All electrons are taken to have one mean free path λ, which isn't calculated. Correlations that make electrons heavier are left out."], "structure": {"cell": {"a": 13.756, "b": 3.989, "c": 6.132, "beta": 107.12}, "sites": [["Ti", "2a", 0, 0, 0], ["Pd", "4i", 0.0978, 0, 0.4569], ["Pd", "4i", 0.1793, 0, 0.9225], ["Pd", "4i", 0.3589, 0, 0.8076], ["Pd", "4i", 0.4571, 0, 0.2693], ["Zn", "4i", 0.2776, 0, 0.3543]], "relaxed_in": "r²SCAN", "starting_structure": "a calculated one from the Alexandria database"}, "values": {"plasma_frequency_eV": 3.04, "rms_fermi_velocity_1e5_m_per_s": 2.95, "resistivity_times_mean_free_path_1e-16_ohm_m2": 18.9, "lowest_plasma_frequency_eV": 2.42, "highest_plasma_frequency_eV": 3.58, "resistivity_times_mean_free_path_along_best_axis_1e-16_ohm_m2": 15.3, "resistivity_times_mean_free_path_along_worst_axis_1e-16_ohm_m2": 23.5}, "ground_state": {"method": "r²SCAN", "program": "dft", "energy_above_hull_meV_per_atom": 52, "magnetic_order": "none"}, "notes_on_the_results": {"notes": ["The plasma frequency is 3.58 eV at 6° from the normal to the bc plane, 3.00 at 6° from c and 2.42 along b, with a root mean square of 3.04. On their own k-mesh, these sums have 0.59 states per eV and atom at the Fermi level.", "The resistivity times λ is 15.3 × 10⁻¹⁶ Ω m² at 3° from the normal to the bc plane, 19.7 at 3° from c and 23.5 along b, with a harmonic mean of 18.9."]}, "run_times": {"this_property": ["r²SCAN single point with band energies, 11 runs (11 atoms, 336 k-points): from 14 s (bands at 128 k-points) to 31 s (bands at 707 k-points) on 16 vCPUs, summing to 4.0 min.", "BoltzTraP2, band interpolation and Boltzmann transport, 4 runs (11 atoms, 7 bands): from 3 s (128 irreducible k-points) to 38 s (2,831 irreducible k-points) on 4 vCPUs (AMD EPYC), summing to 51 s.", "Together these used 67 vCPU-minutes."]}}